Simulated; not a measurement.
{"formula": "CsCdBr3", "space_group": "Pm-3m", "property": "lattice thermal conductivity", "of": {"temperature_K": 300}, "method": {"name": "the phonons' Boltzmann equation by relaxation times, with three-phonon and isotope scattering, and wave-like tunnelling between branches, on forces from r²SCAN+rVV10", "program": "The DFT code and phono3py 4.13, with our own scripts for the force constants", "known_error": "In our tests near 300 K, some in PBEsol, crystals that were too anharmonic for this method or had imaginary modes came out at 0.3 to 4 times the measured value."}, "notes": ["The crystal is taken as perfectly ordered, and any mixing of its elements on one kind of site, as in a solid solution, would usually lower the conductivity, and greatly if their masses differ widely.", "The remaining notes are on the crystal's structure and ground state.", "A real form can lie above another if it is made at high pressure or temperature. DFT can also misrank two forms, as r²SCAN puts rutile above anatase, and hcp Co above bcc.", "The gap of a halide in r²SCAN+rVV10 is typically 25 to 35% too narrow, by our tests."], "caution": "Some of these results are doubtful; see the notes after them.", "values": {"conductivity_W_per_m_K": null}, "structure": {"cell": {"a": 5.494}, "sites": [["Cs", "1a", 0, 0, 0], ["Cd", "1b", 0.5, 0.5, 0.5], ["Br", "3c", 0, 0.5, 0.5]], "relaxed_in": "r²SCAN+rVV10", "starting_structure": "a calculated one from the Materials Project"}, "ground_state": {"method": "r²SCAN+rVV10", "program": "dft", "energy_above_hull_meV_per_atom": 18, "magnetic_order": "none"}, "notes_on_the_results": {"notes": ["The conductivity isn't settled, since the fitted force constants give imaginary phonons, among them one of 10i cm⁻¹ at R (in the Brillouin zone of Pm-3m), with 100% of its kinetic energy on Br, which may be the fit's error or a real instability.", "With the imaginary modes simply left out, phono3py gives 0.42 W/(m K) at 300 K, as a mean over directions. That is by relaxation times and tunnelling, and without four-phonon scattering. It may be far off, and counts as no value. In our test in DFT, five real crystals with modes of up to 110i cm⁻¹ came out at 0.3 to 1.9 times their measured conductivities.", "Its harmonic spectrum, by frozen waves, leaves it unsettled whether any mode is imaginary. The lowest came out at 5i cm⁻¹ at R.", "The remaining notes are on the crystal's structure and ground state.", "The crystal lies 18 meV per atom above another structure of this formula, one from the Materials Project in space group P6_3/mmc."]}, "run_times": {"this_property": ["Drawing of randomly displaced supercells: 1 s on 4 vCPUs (AMD EPYC).", "r²SCAN+rVV10 single point, 60 runs: from 5 s (30 atoms, 2×2×2 k-mesh) to 25 s (30 atoms, 12 k-points) on 16 vCPUs, summing to 9.2 min.", "r²SCAN+rVV10 single point, 18 runs (20 atoms): from 9 s (2×2×2 k-mesh) to 15 s (12 k-points) on 4 vCPUs (AMD EPYC), summing to 3.5 min.", "r²SCAN DFPT permittivity and Born charges with their ground state (5 atoms, 5×5×5 k-mesh, further k-points of its own for the field's response): 23 s on 4 vCPUs (Intel Xeon).", "phono3py, harmonic phonons, after a fit of force constants to given forces (5 atoms, 2,197 q-points): 5 s on 16 vCPUs (Intel Xeon).", "phono3py, phonon Boltzmann transport by relaxation times with three-phonon scattering, after a fit of force constants to given forces (5 atoms, 2,197 q-points): 37 s on 16 vCPUs (AMD EPYC).", "Together these used 2.9 vCPU-hours."]}}